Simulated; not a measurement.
{"formula": "Cu2AlF6", "space_group": "Pnnm", "property": "Bader charges", "method": {"name": "r²SCAN+U (U = 3 eV on Cu), with Bader's analysis of the density", "program": "our DFT code", "known_error": "In our tests on over 100 crystals, our DFT code's and VASP's mean charges of an element differed by 0.01 e in the median, and by about 0.3 e at most, in perchlorates, where our DFT code's match a calculation with all the electrons."}, "notes": ["A Bader charge is not an oxidation state: in a salt it's usually smaller, and in an alloy it also counts how the atoms share the space.", "Our own script averages the atoms' charges, and gives any maximum of the density on a bond between two like atoms of a non-metal or metalloid to those atoms.", "The remaining notes are on the crystal's structure and ground state.", "In our tests on five chlorides and bromides, the gap in r²SCAN with a U was up to 1.5 eV too narrow. We have tested no fluoride, whose gap may be several eV too narrow.", "r²SCAN+U can choose the wrong magnetic order, or give one to a crystal that really has none."], "caution": "The crystal's structure or ground state is in some doubt; see the notes after the results.", "structure": {"cell": {"a": 4.868, "b": 5.328, "c": 8.431}, "sites": [["Cu", "4e", 0, 0, 0.1937], ["Al", "2c", 0, 0.5, 0], ["F", "4g", 0.1709, 0.1945, 0], ["F", "8h", 0.2238, 0.624, 0.1517]], "relaxed_in": "r²SCAN+U (U = 3 eV on Cu)", "starting_structure": "a calculated one from the Alexandria database"}, "values": {"mean_charges_e": {"Cu": 1.16, "Al": 2.64, "F": -0.83}, "mean_basin_volumes_Å3": {"Cu": 10.9, "Al": 3.0, "F": 13.8}}, "ground_state": {"method": "r²SCAN+U", "program": "our DFT code", "energy_above_hull_meV_per_atom": 93, "magnetic_order": "ferromagnetic", "kind_of_order_is_decided_in_this_method": false}, "notes_on_the_results": {"notes": ["The remaining notes are on the crystal's structure and ground state.", "The lowest calculated mixture of competing phases rests on the fitted energy of Cu, with which that metal's compounds are usually off by 0.1 eV for each of its atoms, and seldom by over 0.3. Alloys and other metal-rich compounds of Cu are left out in r²SCAN+U, and one of them might lower the mixture.", "The magnetic order is undecided, since the lowest states are too close to rank with confidence."]}, "run_times": {"this_property": ["Our DFT code, r²SCAN+U single point with Bader charges (18 atoms, 192 k-points, spin-polarised): 29 s on 16 vCPUs (AMD EPYC)."]}}